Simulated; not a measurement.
{"formula": "GaV4Se8", "space_group": "F-43m", "property": "relaxed structure and ground state", "method": {"name": "LAK", "program": "VASP 6.6.1", "in_general": "The crystal is relaxed with density functional theory in VASP, a plane-wave PAW code, using LAK, a meta-GGA functional, with spin. DFT starts from a learned potential's guess (PET-MAD or PET-OMat) where that lies near the starting structure, and from the starting structure too where the guess goes far. A few collinear magnetic orders are tried wherever a moment survives, and the relaxation keeps the starting symmetry unless such an order lowers it. All this is at 0 K, for perfectly ordered crystals, without zero-point energy, spin–orbit coupling, a Hubbard U or long-range dispersion forces. VASP gives the energies, forces and stresses, and our own optimiser moves the atoms and the cell, with the stress corrected for the finite cutoff.", "caveats": ["The ground state's runs didn't search the filling of the open d or f shell, so a state of lower energy, perhaps with a gap, may have been missed."]}, "values": {"volume_Å3_per_atom": 21.44, "density_g_per_cm3": 5.39, "formation_energy_eV_per_atom": -0.851, "band_gap_eV": 0.0, "magnetic_order": "ferromagnetic", "net_spin_moment_μB_per_formula_unit": 5.01, "largest_atomic_spin_moment_μB": 1.34}, "structure": {"cell": {"a": 10.369}, "sites": [["Ga", "4a", 0, 0, 0], ["V", "16e", 0.3963, 0.3963, 0.3963], ["Se", "16e", 0.1361, 0.1361, 0.1361], ["Se", "16e", 0.6293, 0.6293, 0.6293]], "relaxed_in": "LAK", "starting_structure": "a measured one from the Crystallography Open Database", "before_relaxation": {"space_group": "F-43m", "cell": {"a": 10.135}, "sites": [["Ga", "4a", 0, 0, 0], ["V", "16e", 0.3966, 0.3966, 0.3966], ["Se", "16e", 0.1363, 0.1363, 0.1363], ["Se", "16e", 0.6322, 0.6322, 0.6322]]}}, "measured": ["Measured at an unlisted temperature: a = 10.135 Å (Haeuseler et al., International Journal of Inorganic Materials 3, 409, 2001; COD 1526225). The relaxed volume is 7.1% larger. In the measured cell, the relaxed fractional coordinates put every atom within 0.06 Å of its measured place."], "notes_on_the_results": {"notes": ["Relaxed GaV₄Se₈: space group F-43m, 13 atoms in the primitive cell, 21.44 Å³ per atom, 5.39 g/cm³", "Neighbours: Ga has 4 Se at 2.44 Å [GaSe₄ tetrahedron]. V has 6 Se (3 at 2.45 and 3 at 2.74 Å) and 3 V at 3.04 Å [VSe₆ octahedron, uneven bonds, angles 75 to 102°]. Se1 has 1 Ga at 2.44 Å and 3 V at 2.74 Å. Se2 has 3 V at 2.45 Å.", "Formation energy: −0.851 eV per atom, from α-Ga (space group Cmce), bcc V (space group Im-3m, antiferromagnetic in LAK, unlike the real metal) and trigonal Se (space group P3_121).", "Magnetism: ferromagnetic, with a net moment of 5.01 μB per formula unit (μ₀M = 0.209 T). The moments within atomic spheres, whose radii are about 0.4 of each atom's shortest bond and so grow with it, are V 1.34, Se1 −0.07, Se2 −0.17 μB.", "This is the lowest state found from six collinear starts. On the structure relaxed from parallel spins, rougher runs with fewer k-points give the states these energies in meV per V, by the share of V–V pairs that are opposed: parallel, 0; none at 3.04 Å, 2/3 at 4.29 Å and 2/3 at 6.38 Å, +6.5; 2/3 at 3.04 Å, none at 4.29 Å and 2/3 at 6.38 Å, +97; 2/3 at 3.04 Å, 2/3 at 4.29 Å and 1/3 at 6.38 Å, +102. The list leaves out further states, from +119 up.", "Band gap (LAK): none, so it is a metal. Its Fermi level lies about 0.5 eV above a gap of about 0.5 eV, with 1 electron between them for every 13 atoms. The density of states at the Fermi level, averaged over about 0.1 eV, is 1.04 per eV per atom. Its spin polarisation is 93%, in favour of the majority spin. It is on the verge of being a half-metal, and isn't counted as one: the majority spin has a gap of 1.10 eV, with the Fermi level within 0.05 eV of its upper edge."]}, "run_times": {"this_calculation": ["VASP, LAK single point, 8 runs: from 4.1 min (13 atoms, 3×3×3 k-mesh, spin-polarised, light settings) to 1.7 h (26 atoms, 32 k-points, spin-polarised, light settings) on 4 vCPUs (AMD EPYC), summing to 3.3 h.", "VASP, LAK single point, 2 runs (26 atoms, spin-polarised): 17 min (32 k-points, light settings) and 25 min (96 k-points) on 16 vCPUs.", "The learned potential PET-OMat, finite-difference Hessian to precondition DFT's relaxation, 2 runs: 9 s (26 atoms) and 12 s (13 atoms) on 4 vCPUs (AMD EPYC).", "VASP, LAK relaxation, 2 runs (spin-polarised): 13 min (13 atoms, 4×4×4 k-mesh, 4 steps) and 57 min (26 atoms, 36 k-points, 5 steps) on 16 vCPUs (AMD EPYC).", "VASP, LAK single point with band energies (13 atoms, 4×4×4 k-mesh, bands at 46 k-points, spin-polarised): 23 min on 16 vCPUs (AMD EPYC).", "Together these used 49 vCPU-hours."]}}